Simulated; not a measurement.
{"formula": "Mg3ZnO4", "space_group": "Pm-3m", "property": "point defect", "of": {"defect": "Ho on Zn's site"}, "method": {"name": "HSE06 supercell at one k-point, with the atoms held where r²SCAN left them after a search in PBEsol, and corrected for its size, with the 4f electrons of Ho held in the core, as many as Ho³⁺ has", "program": "VASP 6.6.1, with our DFT code for the band gap and the permittivities, and pydefect 0.10.1 for the correction", "known_error": "This sort of defect wasn't checked systematically, but donors' levels deeper than 0.1 eV were 0.3 eV from measured ones on average, and anion vacancies' 0.5 eV; any level at which the 4f shell of Ho gains or loses an electron is missing, and so is any charge that needs one."}, "notes": ["Charges from +1 to −1 were calculated, in a supercell of 96 atoms whose images lie 10.3 Å apart. There, at one mean-value k-point, away from Γ, VASP relaxed nine defect structures with PBEsol, and then, with r²SCAN, the best at each charge that the defect held. A relaxation stops, often at its first step in the second functional, once it is predicted to gain under 4 meV more in the first or 8 meV in the second, and that gain is counted. One that runs out of steps may have up to 50 meV left. The size correction (after Kumagai and Oba) uses a static permittivity of 12.3.", "Only the nearest neighbours are listed, so longer bonds may be left out.", "The remaining notes are on the crystal's structure and ground state.", "The gap in r²SCAN is typically 20 to 30% too narrow, by our tests."], "caution": "Some of these results are doubtful; see the notes after them.", "values": {"host_band_gap_eV": 4.2, "stable_charges": [1, 0], "transition_levels": [{"charges": "+1/0", "above_valence_band_eV": 4.17, "below_conduction_band_eV": 0.03, "kind": "shallow donor"}]}, "structure": {"cell": {"a": 4.223}, "sites": [["Mg", "3c", 0, 0.5, 0.5], ["Zn", "1a", 0, 0, 0], ["O", "1b", 0.5, 0.5, 0.5], ["O", "3d", 0.5, 0, 0]], "relaxed_in": "r²SCAN", "starting_structure": "a calculated one from the Materials Project"}, "ground_state": {"method": "r²SCAN", "program": "our DFT code", "energy_above_hull_meV_per_atom": 22, "magnetic_order": "none"}, "notes_on_the_results": {"notes": ["VASP then ran HSE06 on two of the defect's structures and on the perfect cell, with the atoms held. Those are the states that were stable in r²SCAN or might become so, and the hybrid hasn't tested any other charge. The valence-band top is the perfect cell's highest level, moved by r²SCAN's step from its k-point to the true top, and the gap of 4.2 eV is HSE06's by our DFT code.", "As the Fermi level rises through the gap, the defect's charge goes from +1 to 0. (+1/0) is shallow: no deeper state of its electron was found, and a hydrogen-like model with a calculated band mass of 0.3 free-electron masses binds it by roughly 0.027 eV. No negative state was found to be stable in the gap.", "Counting from the valence-band top, the study from r²SCAN's energies, in the same gap, has (+1/0) shallow, about 0.027 eV from the conduction-band bottom by a hydrogen-like model.", "At a charge of +1, it has 6 O at 2.17 Å, where Zn had 6 O at 2.11 Å.", "In HSE06 some of the charge is in a band at a charge of 0, so that state is left out.", "The 4f electrons of Ho are held in the core, so any band edge, level or trapping that they would bring is left out. At a charge of −1 the extra electrons spread widely from each of the search's usual starting structures that settled in PBEsol, whose conduction band lies too low. So three distorted starting structures were relaxed again at a k-point where that band lies 1.09 eV higher. None gave a settled structure with those electrons localised in the gap. A DX centre isn't ruled out.", "These further numbers aren't settled. A state at a charge of 0 isn't counted, since some of the charge is in a band. If it is counted, then by HSE06's own states, at +1 and 0, (+1/0) lies 0.76 eV inside the conduction band. The energy of so spread an electron depends on the cell. At its one k-point, the perfect crystal's lowest empty level lies 0.93 eV above the conduction-band bottom, and the electron gains up to 0.14 eV by exchange with itself.", "A shallow level's depth isn't the hybrid's own, since the model takes its mass and permittivity from the study in r²SCAN. HSE06 often makes so wide a gap too narrow, by a few tenths of an eV or, in the widest, by over 2 eV, so levels may lie further from one edge or both than is given, and one just inside the true gap may be missed."]}, "run_times": {"this_property": ["Our DFT code, r²SCAN single point (8 atoms, 128 k-points): 4 s on 4 vCPUs (AMD EPYC).", "Our DFT code, HSE06 single point with band energies (8 atoms, 5×5×5 k-mesh, bands at 1 k-point): 11 s on 16 vCPUs (AMD EPYC).", "Our DFT code, r²SCAN single point with band energies (8 atoms, 256 k-points, bands at 4 k-points): 3 s on 4 vCPUs (Intel Xeon 6975P-C).", "Our DFT code, r²SCAN DFPT Γ-point phonons, permittivity and Born charges with their ground state (8 atoms, 128 k-points, further k-points of its own for the field's response): 25 s on 4 vCPUs (Intel Xeon 6975P-C).", "pydefect, finite-size charge corrections, 11 runs: 2 to 3 s each on 4 vCPUs, summing to 26 s.", "Its runs, timed or not, include those on the perfect crystal, and the semilocal search for the defect's structures."]}}